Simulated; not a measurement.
{"formula": "Sc2MnRh5B2", "space_group": "P4/mbm", "property": "orbital make-up of the electronic states", "method": {"name": "r²SCAN, with Löwdin's projections of the states", "program": "our DFT code", "known_error": "In our tests on 61 crystals, our DFT code and VASP agreed within 0.05 eV on a centre and 1 point on a share nine times in ten, but another choice of orbitals often changes a share by 10 to 60% of itself, and typically moves a centre by 0.1 eV, or by 0.3 for an early metal's d and 0.7 for a metal's p."}, "notes": ["Our DFT code projects the states on free atoms' orbitals, made orthogonal by Löwdin's method, and our own script averages over energy, so counts and shares are approximate.", "A shell's centre is the mean energy of the middle 80% of its filled states, over all its element's atoms, and its marks are the means around their 10% and 90% points. Its count includes its share of the bonds, so a formally empty shell has one too.", "Energies are from the Fermi level, and states are counted down to −12 eV, or −17 for Sc 3d and B 2p. A shell may have gaps between its marks, so its centre is a mean and needn't be a level. Weight in a distant band can pull a mark far out, and the centre too.", "Densities of states are of both spins, and are converged to about 5%, except beside narrow peaks and in dips. Those at the Fermi level are averaged over about 0.1 eV, so beside a steep edge they take in its tail.", "The rest of the states lies in shells that aren't named, such as most elements' outer s, or in no orbital, as between the atoms. Most metals' empty p shells aren't projected on, so their neighbours' counts and shares take in part of that weight.", "The d shell of Sc is wide enough to take in part of the neighbours' states, so its weight in the filled states and at the Fermi level can be too high.", "The remaining notes are on the crystal's structure and ground state.", "r²SCAN can give a metal moments that are too large, or that the real one lacks, and can choose the wrong order."], "caution": "The crystal's structure or ground state is in some doubt; see the notes after the results.", "structure": {"cell": {"a": 9.33, "c": 3.046}, "sites": [["Sc", "4g", 0.1757, 0.6757, 0], ["Mn", "2a", 0, 0, 0], ["Rh", "2c", 0, 0.5, 0.5], ["Rh", "8j", 0.0707, 0.2189, 0.5], ["B", "4g", 0.3752, 0.8752, 0]], "relaxed_in": "r²SCAN", "starting_structure": "a measured one from the Crystallography Open Database"}, "values": {"filled_shells": {"Sc 3d": {"electrons_per_atom": 1.7, "centre_eV": -2.71, "lower_mark_eV": -5.5, "upper_mark_eV": -0.6}, "Mn 3d": {"electrons_per_atom": 5.5, "centre_eV": -2.68, "lower_mark_eV": -4.4, "upper_mark_eV": -0.9}, "Rh 4d": {"electrons_per_atom": 8.3, "centre_eV": -3.08, "lower_mark_eV": -5.4, "upper_mark_eV": -1.2}, "B 2p": {"electrons_per_atom": 2.5, "centre_eV": -4.42, "lower_mark_eV": -6.2, "upper_mark_eV": -1.2}}, "states_at_the_fermi_level_per_eV_per_atom": 0.36, "mean_states_per_eV_per_atom_in_ranges_from_the_fermi_level": {"−1.5 to 0 eV": 0.62, "−0.3 to 0 eV": 0.37, "0 to 0.3 eV": 0.3, "0 to 1.5 eV": 0.42}, "shares_at_the_fermi_level_percent": {"Rh 4d": 49, "Sc 3d": 15, "B 2p": 12, "Mn 3d": 7, "the rest": 17}, "states_at_the_fermi_level_per_eV_per_atom_of_its_element": {"Sc 3d": 0.27, "Mn 3d": 0.25, "Rh 4d": 0.35, "B 2p": 0.21}}, "ground_state": {"method": "r²SCAN", "program": "our DFT code", "energy_above_hull_meV_per_atom": 0, "magnetic_order": "ferromagnetic", "kind_of_order_is_decided_in_this_method": false}, "notes_on_the_results": {"notes": ["Within 1.5 eV of the Fermi level the density of states, per eV and atom and averaged over about 0.1 eV, is highest (1.27) at the lower end of that range. Within 1.5 eV of the Fermi level it is lowest (0.21) at +0.55 eV.", "The remaining notes are on the crystal's structure and ground state.", "The magnetic order is undecided, since the lowest states are too close to rank with confidence."]}, "run_times": {"this_property": ["Our DFT code, r²SCAN single point with density of states (20 atoms, 192 k-points, 1,078-point k-mesh for the density of states, spin-polarised): 84 s on 16 vCPUs (AMD EPYC)."]}}